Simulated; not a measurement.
{"material": "amorphous SiO₂/largely crystalline HfO₂ with an oxide layer of 50% Ta and 50% Zr, at 10.9×10¹⁴ cations/cm²", "family": "thinner and thicker dipole layers between amorphous silica and largely crystalline hafnia", "design": {"dopant": "Ta", "codopant": "Zr", "share": 50, "cations": 12}, "added_cations_1e14_per_cm2": {"Ta": 5.44, "Zr": 5.44}, "method": "Learned potentials made this structure. NEP89 quenched the two films, and PET-MAD relaxed them, and then, with every mass set to 25 u, melted the middle of the stack at 5000 K, held it at 3200 K for 4.5 ps, cooled it to 1400 K in 9 ps and then to 100 K, and relaxed it. r²SCAN at 500 eV (PAW, Γ point, dipole correction) then relaxed it for up to 12 steps, towards 0.12 eV/Å. Atoms tagged 0 stayed where the potentials put them, and those tagged 2 moved as one body. The undoped stacks' and crystalline oxides' values were calculated beforehand in the DFT code, with the same PAW files. A threshold shift is the vacuum step of a blank, which is the same stack with a layer of HfO₂, less this stack's. The blank's layer has as many cations as this one. What HSE06 adds to the blank is taken from a blank with eight. No cell was tested for whether bonds still join the silica to the hafnia.", "check_against_measurements": "At this dose the method failed its check. With La, Al and Y, mean shifts from the blank were 0.37 V off, where predicting no shift gives 0.29, though the three came out in the measured order. From the stack with no layer, which wasn't the check's zero, they were 0.20 V off. The measured values were interpolated or scaled from other doses, and the other elements and quantities are unchecked at this one. Measured with Ta alone, in other stacks: about +0.1 V from a cap of unknown dose (Sato et al., VLSI Symposium 2008). No measured shift was compared for Zr.", "limits": "There is no silicon channel, gate metal or fixed charge, and the layer was put at the interface by hand. The potentials have no explicit long-range electrostatics. PET-MAD's energies favour large dipoles more than r²SCAN's do, so it probably exaggerates differences between layers. The slab's free faces can set its gap. The melt's height is fixed by an assumed volume for each oxide, which the added thickness mostly repeats.", "note": "This is one small glass. Its step scatters from glass to glass by 0.6 to 1.2 V, depending on the layer, so only the mean of many is a prediction. A state's shares are as the DFT code divides it among the atoms, and another division would give other shares.", "zero_of_the_shifts": "The blank only adds HfO₂ to HfO₂, which should shift nothing, yet its vacuum step lies 0.41 ± 0.05 V from that of the stack with no layer, for an unknown cause. So the zero of these shifts is unsure by about that much, and those from the blank were mostly more negative than the measured ones. This layer's mean shift is negative from the blank and positive from the stack with no layer, so the calculation doesn't show which way it moves a threshold.", "threshold_shift_of_all_cells_V": {"mean": -0.177, "standard_error": 0.065, "cells": 128, "mean_from_the_stack_with_no_layer": 0.232}, "r2SCAN": {"vacuum_step_hafnia_less_silica_eV": -1.919, "slab_gap_eV": 3.87, "highest_filled_state_shares": {"Si": 0.02, "O": 0.95, "Hf": 0.01, "Ta": 0.0, "Zr": 0.01}, "lowest_empty_state_shares": {"Si": 0.0, "O": 0.35, "Hf": 0.13, "Ta": 0.49, "Zr": 0.03}, "threshold_shift_V": 0.193, "largest_force_left_eV_per_angstrom": 0.104, "dopants": {"Ta": {"effective_coordination_number": 5.43, "oxygen_bond_angstrom": 1.959, "share_of_its_oxygens_on_Si": 0.13, "share_of_its_oxygens_on_Hf": 0.55}, "Zr": {"effective_coordination_number": 5.57, "oxygen_bond_angstrom": 2.093, "share_of_its_oxygens_on_Si": 0.26, "share_of_its_oxygens_on_Hf": 0.48}}, "Si_O_Si_bridges": 43, "oxygens_on_one_Si": 10, "O_O_bonds": 0}, "structure_from_the_learned_potentials": {"cell_angstrom": [10.5, 10.5, 31.0], "elements": "Si Si O O O O Si Si O Si Si Si O O Si O O O O O Si Si Si O Si Si O O Si Si O Si O O O O O Si Si O O O O O O O O O O O Si O Si O O O Si O O O Si O O O O O O O O Si Si O O O O O O O O Hf Hf O Hf Hf O O Hf O O Hf Hf O O O Hf O O O O O O O Hf O O Hf Hf Hf Hf O O Hf Hf O O O Hf Hf O O O O O O Hf O O Hf Hf O O O O Hf O O Hf O O O Hf O Hf O O Ta O O O Zr Zr O Ta O O O O O Ta O Ta Ta O O Ta Zr O O O Zr Zr O O O O O O Zr O O O O O", "tags": "010100010111011111010101011000001110111100011011101101011010000110011010122222112222222112211212121211111112222112212221112122121212211111221111111111111111111111111111111111111111111", "positions_angstrom": [[0.085, 1.847, 6.348], [1.088, 8.194, 9.418], [5.733, 1.923, 9.01], [9.508, 2.528, 12.362], [9.48, 2.924, 5.717], [9.494, 8.159, 6.288], [8.336, 3.964, 6.343], [2.438, 9.125, 12.14], [6.788, 7.422, 6.058], [2.97, 1.313, 13.398], [6.824, 1.294, 10.01], [2.526, 2.703, 15.934], [6.843, 3.628, 5.769], [3.523, 3.362, 9.814], [4.037, 4.987, 13.549], [5.155, 3.015, 18.645], [3.742, 4.866, 11.932], [8.432, 0.013, 12.474], [8.656, 5.58, 6.239], [7.606, 1.955, 14.115], [0.212, 9.227, 6.639], [10.29, 3.754, 11.582], [4.4, 2.756, 8.615], [9.979, 5.192, 12.3], [8.275, 7.118, 6.72], [8.798, 7.357, 9.796], [1.553, 8.988, 10.758], [4.267, 8.167, 5.276], [3.259, 9.254, 6.027], [3.869, 7.798, 8.395], [1.657, 8.867, 5.915], [5.261, 3.991, 6.03], [1.614, 3.854, 16.649], [8.163, 6.322, 10.91], [2.045, 7.91, 13.139], [4.216, 2.88, 5.405], [2.115, 0.026, 12.915], [5.378, 9.045, 10.873], [8.746, 6.271, 12.473], [3.402, 2.185, 12.106], [1.594, 2.156, 5.799], [10.28, 0.24, 6.152], [2.362, 7.375, 8.823], [4.896, 8.056, 9.654], [2.094, 2.217, 14.442], [8.092, 7.309, 8.34], [8.32, 1.502, 9.359], [4.018, 9.273, 11.727], [6.991, 1.974, 11.502], [3.715, 9.208, 7.597], [8.157, 1.626, 12.59], [8.606, 8.871, 10.376], [5.203, 6.975, 5.956], [8.999, 7.887, 12.752], [8.313, 3.641, 7.924], [6.538, 8.566, 11.939], [8.124, 9.013, 11.93], [0.012, 2.103, 7.949], [10.408, 7.107, 9.703], [4.516, 6.73, 7.395], [3.172, 1.799, 6.076], [5.078, 5.465, 5.33], [3.427, 1.845, 7.687], [1.39, 3.638, 11.482], [9.79, 3.662, 10.042], [3.462, 0.288, 5.519], [4.916, 3.97, 7.642], [2.44, 1.32, 16.869], [6.15, 10.328, 10.218], [9.313, 2.744, 8.818], [2.999, 3.544, 11.33], [0.502, 9.185, 8.257], [3.019, 0.812, 20.157], [4.324, 4.28, 23.911], [1.848, 2.524, 25.668], [4.657, 6.029, 25.722], [9.907, 2.522, 25.723], [1.848, 6.027, 25.669], [5.786, 9.627, 21.834], [1.646, 7.582, 18.181], [3.214, 9.526, 24.196], [7.097, 9.528, 25.667], [5.802, 7.775, 25.297], [0.55, 4.272, 25.298], [4.324, 0.777, 23.912], [1.797, 7.777, 23.71], [0.55, 7.773, 25.297], [5.01, 6.094, 18.092], [0.321, 6.012, 17.862], [0.553, 0.772, 25.298], [8.465, 9.525, 24.195], [0.387, 6.025, 21.879], [2.727, 7.951, 19.975], [9.577, 0.774, 23.91], [4.235, 2.571, 20.439], [7.047, 7.773, 23.71], [4.033, 3.231, 16.048], [1.848, 9.525, 25.668], [0.368, 9.464, 21.718], [7.098, 6.028, 25.67], [2.562, 5.821, 18.69], [2.935, 9.525, 22.056], [6.987, 4.197, 21.448], [5.237, 7.591, 20.612], [5.701, 2.494, 21.872], [1.459, 7.656, 21.625], [1.337, 4.285, 21.689], [3.213, 6.029, 24.196], [5.8, 0.775, 25.298], [4.656, 9.526, 25.722], [7.095, 2.525, 25.667], [4.261, 9.552, 20.453], [6.618, 1.451, 18.327], [9.908, 6.023, 25.72], [1.797, 4.276, 23.712], [8.297, 0.612, 20.185], [8.464, 2.523, 24.196], [8.464, 6.024, 24.195], [4.654, 2.529, 25.724], [8.315, 9.447, 22.019], [0.358, 2.485, 21.54], [4.282, 9.27, 18.411], [9.574, 4.271, 23.912], [0.255, 0.524, 19.87], [3.214, 2.528, 24.195], [7.047, 0.775, 23.711], [8.278, 2.598, 22.002], [5.799, 4.277, 25.299], [9.467, 2.398, 19.95], [7.044, 4.277, 23.712], [7.82, 6.017, 22.104], [1.797, 0.778, 23.711], [9.575, 7.774, 23.908], [6.979, 7.836, 21.596], [7.498, 3.054, 19.63], [2.937, 6.032, 21.89], [6.868, 0.851, 21.646], [2.882, 2.532, 22.108], [4.326, 7.778, 23.909], [9.907, 9.523, 25.722], [1.605, 0.793, 21.578], [5.496, 0.837, 20.012], [4.049, 6.104, 20.046], [7.266, 5.543, 19.707], [5.165, 3.862, 13.818], [8.581, 5.648, 15.685], [8.18, 8.037, 19.944], [10.267, 6.409, 15.124], [8.103, 0.061, 15.858], [1.701, 6.609, 14.616], [6.445, 4.606, 18.004], [5.235, 0.865, 16.834], [1.227, 4.375, 18.431], [6.582, 5.584, 16.108], [10.436, 1.315, 15.862], [4.335, 0.962, 14.21], [0.171, 7.803, 19.772], [3.998, 8.964, 15.655], [9.507, 9.487, 20.294], [9.152, 3.827, 15.422], [8.721, 2.021, 15.878], [3.724, 10.204, 16.927], [2.549, 7.028, 16.385], [6.896, 9.91, 18.337], [7.859, 9.123, 17.014], [9.044, 6.296, 19.008], [7.956, 5.804, 13.815], [0.568, 2.537, 18.555], [6.445, 8.272, 16.121], [5.511, 2.354, 15.031], [0.471, 0.631, 17.683], [4.46, 6.403, 14.254], [8.637, 7.275, 17.135], [8.49, 4.86, 17.599], [6.909, 2.761, 16.632], [9.583, 9.586, 18.172], [2.501, 4.877, 14.151], [4.91, 7.026, 16.112], [10.22, 4.49, 19.846], [8.807, 1.698, 17.856], [1.776, 9.521, 17.526], [5.058, 4.581, 20.805], [2.441, 3.856, 19.977]]}, "structure_after_r2SCAN": {"cell_angstrom": [10.5, 10.5, 31.0], "elements": "Si Si O O O O Si Si O Si Si Si O O Si O O O O O Si Si Si O Si Si O O Si Si O Si O O O O O Si Si O O O O O O O O O O O Si O Si O O O Si O O O Si O O O O O O O O Si Si O O O O O O O O Hf Hf O Hf Hf O O Hf O O Hf Hf O O O Hf O O O O O O O Hf O O Hf Hf Hf Hf O O Hf Hf O O O Hf Hf O O O O O O Hf O O Hf Hf O O O O Hf O O Hf O O O Hf O Hf O O Ta O O O Zr Zr O Ta O O O O O Ta O Ta Ta O O Ta Zr O O O Zr Zr O O O O O O Zr O O O O O", "tags": "010100010111011111010101011000001110111100011011101101011010000110011010122222112222222112211212121211111112222112212221112122121212211111221111111111111111111111111111111111111111111", "positions_angstrom": [[0.085, 1.847, 6.348], [1.084, 8.182, 9.398], [5.733, 1.923, 9.01], [9.546, 2.471, 12.298], [9.48, 2.924, 5.717], [9.494, 8.159, 6.288], [8.336, 3.964, 6.343], [2.471, 9.083, 12.076], [6.788, 7.422, 6.058], [3.011, 1.231, 13.288], [6.836, 1.263, 9.964], [2.645, 2.636, 15.78], [6.843, 3.628, 5.769], [3.459, 3.359, 9.749], [4.182, 4.892, 13.419], [5.249, 2.882, 18.444], [3.823, 4.781, 11.829], [8.492, -0.043, 12.415], [8.656, 5.58, 6.239], [7.66, 1.866, 14.016], [0.212, 9.227, 6.639], [10.332, 3.713, 11.552], [4.4, 2.756, 8.615], [10.041, 5.16, 12.251], [8.275, 7.118, 6.72], [8.825, 7.319, 9.77], [1.544, 8.977, 10.733], [4.267, 8.167, 5.276], [3.259, 9.254, 6.027], [3.869, 7.798, 8.395], [1.657, 8.867, 5.915], [5.261, 3.991, 6.03], [1.724, 3.786, 16.468], [8.191, 6.267, 10.865], [2.139, 7.821, 13.037], [4.216, 2.88, 5.405], [2.106, -0.045, 12.878], [5.402, 9.03, 10.833], [8.781, 6.211, 12.411], [3.454, 2.078, 11.985], [1.594, 2.156, 5.799], [10.28, 0.24, 6.152], [2.362, 7.375, 8.823], [4.907, 8.023, 9.645], [2.163, 2.183, 14.3], [8.092, 7.309, 8.34], [8.335, 1.49, 9.337], [4.04, 9.296, 11.671], [7.004, 1.915, 11.465], [3.715, 9.208, 7.597], [8.206, 1.559, 12.494], [8.642, 8.824, 10.361], [5.203, 6.975, 5.956], [8.999, 7.823, 12.731], [8.313, 3.641, 7.924], [6.551, 8.547, 11.908], [8.145, 8.958, 11.901], [0.012, 2.103, 7.949], [10.429, 7.068, 9.674], [4.516, 6.73, 7.395], [3.172, 1.799, 6.076], [5.078, 5.465, 5.33], [3.427, 1.845, 7.687], [1.426, 3.569, 11.504], [9.824, 3.663, 10.021], [3.462, 0.288, 5.519], [4.916, 3.97, 7.642], [2.56, 1.239, 16.697], [6.191, 10.285, 10.149], [9.313, 2.744, 8.818], [3.023, 3.473, 11.284], [0.502, 9.185, 8.257], [3.11, 0.679, 19.924], [4.409, 4.151, 23.677], [1.932, 2.396, 25.435], [4.741, 5.901, 25.488], [9.991, 2.394, 25.489], [1.932, 5.898, 25.435], [5.894, 9.493, 21.597], [1.73, 7.488, 17.97], [3.298, 9.398, 23.962], [7.181, 9.399, 25.433], [5.886, 7.647, 25.063], [0.635, 4.143, 25.064], [4.409, 0.649, 23.678], [1.881, 7.648, 23.476], [0.634, 7.644, 25.063], [5.084, 5.962, 17.908], [0.403, 5.909, 17.649], [0.637, 0.644, 25.064], [8.549, 9.397, 23.961], [0.486, 5.903, 21.659], [2.833, 7.863, 19.75], [9.661, 0.645, 23.677], [4.33, 2.436, 20.21], [7.131, 7.644, 23.476], [4.153, 3.158, 15.902], [1.932, 9.396, 25.435], [0.471, 9.343, 21.502], [7.183, 5.899, 25.436], [2.608, 5.738, 18.529], [3.042, 9.404, 21.829], [7.074, 4.07, 21.223], [5.332, 7.465, 20.39], [5.798, 2.362, 21.643], [1.558, 7.532, 21.396], [1.437, 4.167, 21.459], [3.298, 5.9, 23.962], [5.884, 0.647, 25.064], [4.74, 9.397, 25.488], [7.179, 2.396, 25.433], [4.364, 9.419, 20.221], [6.724, 1.315, 18.128], [9.992, 5.895, 25.486], [1.881, 4.147, 23.478], [8.391, 0.491, 19.958], [8.548, 2.394, 23.963], [8.548, 5.895, 23.961], [4.738, 2.4, 25.49], [8.42, 9.311, 21.786], [0.462, 2.362, 21.315], [4.392, 9.151, 18.166], [9.659, 4.143, 23.678], [0.352, 0.409, 19.659], [3.298, 2.399, 23.961], [7.131, 0.646, 23.477], [8.37, 2.467, 21.776], [5.883, 4.148, 25.065], [9.569, 2.279, 19.734], [7.129, 4.148, 23.479], [7.932, 5.893, 21.882], [1.881, 0.649, 23.477], [9.66, 7.646, 23.674], [7.078, 7.697, 21.352], [7.589, 2.939, 19.418], [3.026, 5.906, 21.666], [6.966, 0.723, 21.414], [2.976, 2.404, 21.879], [4.41, 7.649, 23.675], [9.991, 9.394, 25.488], [1.703, 0.67, 21.344], [5.594, 0.702, 19.792], [4.145, 5.98, 19.818], [7.344, 5.436, 19.514], [5.284, 3.736, 13.66], [8.672, 5.512, 15.542], [8.273, 7.918, 19.713], [10.325, 6.32, 14.957], [8.274, -0.081, 15.628], [1.76, 6.482, 14.458], [6.534, 4.466, 17.825], [5.357, 0.747, 16.642], [1.307, 4.278, 18.238], [6.674, 5.446, 15.969], [10.559, 1.218, 15.675], [4.356, 0.856, 14.127], [0.268, 7.675, 19.583], [4.123, 8.841, 15.433], [9.614, 9.362, 20.073], [9.274, 3.708, 15.25], [8.837, 1.905, 15.706], [3.83, 10.09, 16.684], [2.643, 6.923, 16.201], [7.023, 9.782, 18.102], [7.99, 8.999, 16.788], [9.14, 6.163, 18.828], [7.975, 5.682, 13.713], [0.659, 2.433, 18.35], [6.585, 8.148, 15.888], [5.605, 2.235, 14.885], [0.599, 0.531, 17.478], [4.655, 6.295, 14.088], [8.723, 7.137, 16.97], [8.592, 4.716, 17.436], [7.021, 2.649, 16.47], [9.721, 9.447, 17.962], [2.66, 4.792, 14.057], [5.032, 6.923, 15.939], [10.311, 4.371, 19.654], [8.918, 1.565, 17.662], [1.892, 9.416, 17.284], [5.151, 4.458, 20.59], [2.549, 3.721, 19.744]]}, "run_times": ["melt and quench of 2 cells with the learned potential PET-MAD, 64 runs (183 atoms): 2,191 to 5,471 s each on 4 vCPUs (AMD EPYC, Intel Xeon).", "r²SCAN relaxation, 128 runs (183 atoms): 156 to 1,100 s each on 16 vCPUs (AMD EPYC, Intel Xeon).", "HSE06 single point, 4 runs (183 atoms): 549 to 808 s each on 16 vCPUs (AMD EPYC)."]}